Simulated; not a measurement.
{"formula": "ZnSiN2", "space_group": "Pna2_1", "property": "shifts of the vibrations at Γ with pressure", "method": {"name": "harmonic modes at Γ, from force constants by perturbation theory in r²SCAN, in cells with 2% less and more volume, with the shape and atoms relaxed", "program": "The DFT code, with our own scripts for the modes and their slopes", "known_error": "In our tests on 14 insulators without moments, half of 62 measured slopes, all under 10 cm⁻¹ per GPa, were met within 0.4, and nine in ten within 1.1."}, "notes": ["A Grüneisen parameter is −d ln ν/d ln V, and a slope is that times the frequency over the bulk modulus, both at zero pressure and 0 K.", "In our tests, two codes' Grüneisen parameters differed by up to 0.15 for lines above 170 cm⁻¹, and mostly by up to 0.4 for those from 90 to 150, and none under 90 was compared. For a line near 90 cm⁻¹ that pressure softens fast, they were −5.9 and −4.4.", "Polar modes are taken at their transverse frequencies.", "The remaining notes are on the crystal's structure and ground state.", "The gap in r²SCAN is typically 20 to 30% too narrow, by our tests."], "structure": {"cell": {"a": 5.235, "b": 6.254, "c": 5.022}, "sites": [["Zn", "4a", 0.0837, 0.1245, 0], ["Si", "4a", 0.0727, 0.6251, 0.0009], ["N", "4a", 0.0555, 0.5988, 0.3468], ["N", "4a", 0.1077, 0.1519, 0.4055]], "relaxed_in": "r²SCAN", "starting_structure": "a calculated one from the Materials Project"}, "values": {"highest_mode_slope_cm-1_per_GPa": 4.4, "highest_mode_gruneisen_parameter": 0.99, "least_gruneisen_parameter_of_modes_from_50_cm-1": 0.3, "modes": [{"frequency_cm-1": 145, "symmetry": "A1", "allowed_in": "Raman and infrared", "gruneisen_parameter": 0.6, "slope_cm-1_per_GPa": 0.4, "kinetic_energy_and_motion": "Zn 93%"}, {"frequency_cm-1": 148, "symmetry": "A2", "allowed_in": "Raman", "gruneisen_parameter": 0.5, "slope_cm-1_per_GPa": 0.4, "kinetic_energy_and_motion": "Zn 88%"}, {"frequency_cm-1": 154, "symmetry": "B1", "allowed_in": "Raman and infrared", "gruneisen_parameter": 0.3, "slope_cm-1_per_GPa": 0.2, "kinetic_energy_and_motion": "Zn 84%"}, {"frequency_cm-1": 166, "symmetry": "A2", "allowed_in": "Raman", "gruneisen_parameter": 1.2, "slope_cm-1_per_GPa": 0.9, "kinetic_energy_and_motion": "Zn 93%"}, {"frequency_cm-1": 181, "symmetry": "A1", "allowed_in": "Raman and infrared", "gruneisen_parameter": 0.73, "slope_cm-1_per_GPa": 0.6, "kinetic_energy_and_motion": "Zn 92%"}, {"frequency_cm-1": 181, "symmetry": "B2", "allowed_in": "Raman and infrared", "gruneisen_parameter": 0.98, "slope_cm-1_per_GPa": 0.8, "kinetic_energy_and_motion": "Zn 92%"}, {"frequency_cm-1": 182, "symmetry": "B1", "allowed_in": "Raman and infrared", "gruneisen_parameter": 1.03, "slope_cm-1_per_GPa": 0.9, "kinetic_energy_and_motion": "Zn 91%"}, {"frequency_cm-1": 194, "symmetry": "B2", "allowed_in": "Raman and infrared", "gruneisen_parameter": 1.44, "slope_cm-1_per_GPa": 1.3, "kinetic_energy_and_motion": "Zn 98%"}, {"frequency_cm-1": 197, "symmetry": "A2", "allowed_in": "Raman", "gruneisen_parameter": 0.85, "slope_cm-1_per_GPa": 0.8, "kinetic_energy_and_motion": "Zn 95%"}, {"frequency_cm-1": 252, "symmetry": "B1", "allowed_in": "Raman and infrared", "gruneisen_parameter": 1.42, "slope_cm-1_per_GPa": 1.7, "kinetic_energy_and_motion": "Zn 45%, Si 34%, N 21%"}, {"frequency_cm-1": 267, "symmetry": "A1", "allowed_in": "Raman and infrared", "gruneisen_parameter": 1.83, "slope_cm-1_per_GPa": 2.3, "kinetic_energy_and_motion": "Zn 45%, Si 33%, N 22%"}, {"frequency_cm-1": 289, "symmetry": "B2", "allowed_in": "Raman and infrared", "gruneisen_parameter": 1.81, "slope_cm-1_per_GPa": 2.4, "kinetic_energy_and_motion": "Zn 47%, Si 32%, N 22%"}, {"frequency_cm-1": 303, "symmetry": "A1", "allowed_in": "Raman and infrared", "gruneisen_parameter": 0.58, "slope_cm-1_per_GPa": 0.8, "kinetic_energy_and_motion": "Si 64%, N 30%"}, {"frequency_cm-1": 316, "symmetry": "A2", "allowed_in": "Raman", "gruneisen_parameter": 0.52, "slope_cm-1_per_GPa": 0.8, "kinetic_energy_and_motion": "Si 66%, N 29%"}, {"frequency_cm-1": 380, "symmetry": "A2", "allowed_in": "Raman", "gruneisen_parameter": 1.15, "slope_cm-1_per_GPa": 2.0, "kinetic_energy_and_motion": "Si 50%, N 38%"}, {"frequency_cm-1": 387, "symmetry": "B1", "allowed_in": "Raman and infrared", "gruneisen_parameter": 1.19, "slope_cm-1_per_GPa": 2.1, "kinetic_energy_and_motion": "Si 48%, N 38%"}, {"frequency_cm-1": 440, "symmetry": "B2", "allowed_in": "Raman and infrared", "gruneisen_parameter": 1.22, "slope_cm-1_per_GPa": 2.5, "kinetic_energy_and_motion": "N 56%, Si 39%"}, {"frequency_cm-1": 452, "symmetry": "A2", "allowed_in": "Raman", "gruneisen_parameter": 1.42, "slope_cm-1_per_GPa": 3.0, "kinetic_energy_and_motion": "N 91%"}, {"frequency_cm-1": 457, "symmetry": "B1", "allowed_in": "Raman and infrared", "gruneisen_parameter": 1.52, "slope_cm-1_per_GPa": 3.2, "kinetic_energy_and_motion": "N 66%, Si 26%"}, {"frequency_cm-1": 482, "symmetry": "A1", "allowed_in": "Raman and infrared", "gruneisen_parameter": 1.23, "slope_cm-1_per_GPa": 2.8, "kinetic_energy_and_motion": "N 71%, Si 23%"}, {"frequency_cm-1": 488, "symmetry": "A1", "allowed_in": "Raman and infrared", "gruneisen_parameter": 0.9, "slope_cm-1_per_GPa": 2.0, "kinetic_energy_and_motion": "N 68%, Si 29%"}, {"frequency_cm-1": 509, "symmetry": "B1", "allowed_in": "Raman and infrared", "gruneisen_parameter": 1.12, "slope_cm-1_per_GPa": 2.6, "kinetic_energy_and_motion": "N 75%, Si 23%"}, {"frequency_cm-1": 523, "symmetry": "B2", "allowed_in": "Raman and infrared", "gruneisen_parameter": 0.65, "slope_cm-1_per_GPa": 1.6, "kinetic_energy_and_motion": "Si 61%, N 38%"}, {"frequency_cm-1": 540, "symmetry": "A1", "allowed_in": "Raman and infrared", "gruneisen_parameter": 0.96, "slope_cm-1_per_GPa": 2.4, "kinetic_energy_and_motion": "N 68%, Si 31%"}, {"frequency_cm-1": 542, "symmetry": "B2", "allowed_in": "Raman and infrared", "gruneisen_parameter": 1.15, "slope_cm-1_per_GPa": 2.9, "kinetic_energy_and_motion": "N 82%, Si 16%"}, {"frequency_cm-1": 563, "symmetry": "A2", "allowed_in": "Raman", "gruneisen_parameter": 0.66, "slope_cm-1_per_GPa": 1.7, "kinetic_energy_and_motion": "Si 63%, N 36%"}, {"frequency_cm-1": 575, "symmetry": "A2", "allowed_in": "Raman", "gruneisen_parameter": 1.07, "slope_cm-1_per_GPa": 2.9, "kinetic_energy_and_motion": "N 92%"}, {"frequency_cm-1": 583, "symmetry": "B1", "allowed_in": "Raman and infrared", "gruneisen_parameter": 0.94, "slope_cm-1_per_GPa": 2.6, "kinetic_energy_and_motion": "N 72%, Si 27%"}, {"frequency_cm-1": 623, "symmetry": "B2", "allowed_in": "Raman and infrared", "gruneisen_parameter": 0.8, "slope_cm-1_per_GPa": 2.3, "kinetic_energy_and_motion": "N 76%, Si 23%"}, {"frequency_cm-1": 638, "symmetry": "A2", "allowed_in": "Raman", "gruneisen_parameter": 1.36, "slope_cm-1_per_GPa": 4.1, "kinetic_energy_and_motion": "N 76%, Si 23%"}, {"frequency_cm-1": 648, "symmetry": "A1", "allowed_in": "Raman and infrared", "gruneisen_parameter": 1.33, "slope_cm-1_per_GPa": 4.0, "kinetic_energy_and_motion": "N 98%"}, {"frequency_cm-1": 685, "symmetry": "B1", "allowed_in": "Raman and infrared", "gruneisen_parameter": 1.09, "slope_cm-1_per_GPa": 3.5, "kinetic_energy_and_motion": "N 66%, Si 34%"}, {"frequency_cm-1": 702, "symmetry": "A1", "allowed_in": "Raman and infrared", "gruneisen_parameter": 1.3, "slope_cm-1_per_GPa": 4.2, "kinetic_energy_and_motion": "N 51%, Si 49%; stretches Si–N"}, {"frequency_cm-1": 718, "symmetry": "B2", "allowed_in": "Raman and infrared", "gruneisen_parameter": 1.42, "slope_cm-1_per_GPa": 4.8, "kinetic_energy_and_motion": "N 59%, Si 41%; stretches Si–N"}, {"frequency_cm-1": 730, "symmetry": "B2", "allowed_in": "Raman and infrared", "gruneisen_parameter": 1.22, "slope_cm-1_per_GPa": 4.2, "kinetic_energy_and_motion": "N 59%, Si 41%; stretches Si–N"}, {"frequency_cm-1": 765, "symmetry": "A2", "allowed_in": "Raman", "gruneisen_parameter": 1.29, "slope_cm-1_per_GPa": 4.6, "kinetic_energy_and_motion": "N 60%, Si 40%; stretches Si–N"}, {"frequency_cm-1": 778, "symmetry": "B1", "allowed_in": "Raman and infrared", "gruneisen_parameter": 1.21, "slope_cm-1_per_GPa": 4.4, "kinetic_energy_and_motion": "N 63%, Si 37%; stretches Si–N"}, {"frequency_cm-1": 872, "symmetry": "A1", "allowed_in": "Raman and infrared", "gruneisen_parameter": 1.27, "slope_cm-1_per_GPa": 5.2, "kinetic_energy_and_motion": "N 77%, Si 23%; stretches Si–N"}, {"frequency_cm-1": 880, "symmetry": "B1", "allowed_in": "Raman and infrared", "gruneisen_parameter": 1.26, "slope_cm-1_per_GPa": 5.2, "kinetic_energy_and_motion": "N 80%, Si 20%; stretches Si–N"}, {"frequency_cm-1": 885, "symmetry": "B2", "allowed_in": "Raman and infrared", "gruneisen_parameter": 1.23, "slope_cm-1_per_GPa": 5.1, "kinetic_energy_and_motion": "N 85%, Si 15%; stretches Si–N"}, {"frequency_cm-1": 901, "symmetry": "A2", "allowed_in": "Raman", "gruneisen_parameter": 1.18, "slope_cm-1_per_GPa": 5.0, "kinetic_energy_and_motion": "N 79%, Si 21%; stretches Si–N"}, {"frequency_cm-1": 907, "symmetry": "B2", "allowed_in": "Raman and infrared", "gruneisen_parameter": 0.99, "slope_cm-1_per_GPa": 4.2, "kinetic_energy_and_motion": "N 95%; stretches Si–N"}, {"frequency_cm-1": 912, "symmetry": "A1", "allowed_in": "Raman and infrared", "gruneisen_parameter": 1.17, "slope_cm-1_per_GPa": 5.0, "kinetic_energy_and_motion": "N 81%, Si 19%; stretches Si–N"}, {"frequency_cm-1": 926, "symmetry": "A2", "allowed_in": "Raman", "gruneisen_parameter": 1.08, "slope_cm-1_per_GPa": 4.7, "kinetic_energy_and_motion": "N 84%, Si 16%; stretches Si–N"}, {"frequency_cm-1": 946, "symmetry": "B1", "allowed_in": "Raman and infrared", "gruneisen_parameter": 0.99, "slope_cm-1_per_GPa": 4.4, "kinetic_energy_and_motion": "N 82%, Si 17%; stretches Si–N"}], "bulk_modulus_GPa": 214, "percent_change_of_axes_for_1_percent_of_volume": {"a": 0.34, "b": 0.35, "c": 0.31}}, "ground_state": {"method": "r²SCAN", "program": "dft", "energy_above_hull_meV_per_atom": 0, "magnetic_order": "none"}, "notes_on_the_results": {"notes": ["A separate calculation of its harmonic spectrum, by frozen waves, found no imaginary mode at its own wavevectors."]}, "run_times": {"this_property": ["r²SCAN relaxation in a fixed cell, 6 runs (16 atoms, 240 k-points): from 13 s (1 step) to 26 s (5 steps) on 16 vCPUs, summing to 2.0 min.", "r²SCAN DFPT Γ-point phonons with their ground state, 3 runs (16 atoms, 72 k-points): 2.4 to 2.7 min each on 16 vCPUs (AMD EPYC), summing to 7.6 min.", "Together these used 2.6 vCPU-hours."]}}